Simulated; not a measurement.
{"formula": "BaAuZnGe2", "space_group": "I-4m2", "property": "optical response and colour of a metal", "method": {"name": "r²SCAN", "program": "dft", "known_error": "In our tests on 21 metals, its reflectance near 633 nm missed the measured one by 4 percentage points in the median, but by 19 to 28 in copper, TiN and AuAl₂, and in an earlier test by 38 in VN."}, "notes": ["The spectrum is that of independent particles, without local fields or spin–orbit coupling. The free electrons' damping isn't calculated, but taken as 0.1 eV. The transitions between bands are smeared by 0.1 eV, and their lifetimes, which would smooth peaks and dips, are left out.", "A reflectance is a flat surface's at normal incidence, and the colour is that of its mirror reflection in daylight. They and ε are means over polarisations. The film is free-standing and has that mean ε, and the sunlight is AM1.5G. The sphere is far smaller than the wavelength, and a value for a range is a mean over photon energy.", "r²SCAN puts the filled d bands of Au too high, so any transitions from them begin too low, in a true metal by some tenths of an eV.", "The lowest plasmon is taken as the first energy at which ε₁ rises through zero with an ε₂ under 2, or under 5 if that zero is sharp. The strongest peak of energy loss can lie far higher. Over 8 eV ε₁ often grazes zero, so the plasmon can be many eV wide, and another zero could have counted. Its energy hasn't been tested against measurement."], "values": {"unscreened_plasma_energy_of_free_electrons_eV": 4.71, "least_unscreened_plasma_energy_over_polarisations_eV": 4.41, "polarisation_of_plasmon_and_onset": "none, as they are those of the mean ε", "lowest_plasmon_eV": 12.4, "interband_onset_eV": null, "reflectance_percent": {"450 nm": 53, "550 nm": 50, "633 nm": 47, "650 nm": 47}, "permittivity_at_633_nm": {"ε1": 5.1, "ε2": 16}, "interband_ε2": {"0.5 eV": 42, "0.75 eV": 18, "1 eV": 10, "1.25 eV": 14, "1.5 eV": 16, "2 eV": 16, "3 eV": 16, "5 eV": 6.4}, "colour_CIELAB": {"L*": 76, "a*": -1, "b*": -4, "C*": 4}, "sunlight_absorbed_by_an_opaque_piece_percent": 47, "daylight_through_a_10_nm_film_percent": 25, "width_of_hyperbolic_range_eV": 0.0, "absorption_of_a_small_sphere_in_water_um2_per_um3": {"400 to 700 nm": 13, "700 to 1350 nm": 8.3}, "mean_interband_ε2_from_800_to_2500_nm": 17}, "structure": {"cell": {"a": 4.535, "c": 10.772}, "sites": [["Ba", "2a", 0, 0, 0], ["Au", "2c", 0, 0.5, 0.25], ["Zn", "2d", 0, 0.5, 0.75], ["Ge", "4e", 0, 0, 0.3783]], "relaxed_in": "r²SCAN", "starting_structure": "a calculated one from the Alexandria database"}, "ground_state": {"method": "r²SCAN", "program": "dft", "energy_above_hull_meV_per_atom": 25, "magnetic_order": "none"}, "notes_on_the_results": {"notes": ["The free electrons' plasma energy is 4.71 eV (4.8 across c and 4.4 along c). The mean ε₁ first rises through zero at 1.14 eV, but with an ε₂ of 13 that is too damped to count as a plasmon. The lowest zero that is sharp, or has little loss, is the plasmon at 12.40 eV.", "Up to 8 eV, the mean ε₂ of the transitions between bands has local peaks of 43 at 0.5 eV and 19 at 2.6 eV. It is already over 1 at 0.3 eV, the lowest energy that is looked at, so no onset is given. A clear window, in which it stays under 1 just above the plasmon, is looked for only where the plasmon lies under 5 eV.", "At 633 nm, by axis, ε is 9.4 + 13i across c and −3.5 + 22i along c. Depending on the polarisation, it reflects 41% across c and 59% along c, a contrast of 17 points by the unrounded values.", "Between 0.5 and 5 eV, a small sphere of it in water absorbs with its most prominent peak at 1.20 eV, where its cross-section for each volume is 11 μm² per μm³ and ε is −3.0 + 9.1i for the polarisation that absorbs most. By 5 eV that cross-section has risen further, to 79. The sphere's plasmon needs ε₁ near −3.5 and a small ε₂.", "From 1.62 eV to 2.83 eV, ε₁ is negative for one polarisation and positive for another, and that is the widest of several such stretches. But to count as hyperbolic it has to be larger in size than ε₂ in both, and no such range is 0.05 eV wide. Within that stretch it comes nearest at 2.56 eV, where ε is 6.5 + 20i across c and −4.0 + 15i along c."]}, "run_times": {"this_property": ["r²SCAN single point with independent-particle optics (5 atoms, 512 k-points, 72 bands, k·p interpolation between the k-points): 73 s on 4 vCPUs (AMD EPYC)."]}}